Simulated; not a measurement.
{"formula": "ZnO", "crystal": "ZnO", "space_group": "P6_3mc", "property": "how much a point defect lowers the lattice thermal conductivity", "of": {"defect": "Li between the atoms", "charge": 1, "unpaired_electrons": 0, "masses_amu": {"Li": 6.9}, "1e20_per_cm3_as_percent_of_the_atoms": 0.12}, "series": ["Defects between the atoms in ZnO, at a charge of +1, as scatterers of heat", "Li between the atoms in ZnO, at each charge, as a scatterer of heat", "Li between the atoms in different crystals, at a charge of +1, as a scatterer of heat"], "method": {"programs": "VASP 6.6.1 for the forces, phono3py 4.13 for three-phonon scattering and the Boltzmann equation, FourPhonon 1.3 for four-phonon scattering, and our own scripts for the sum over the three lowest branches, isotope scattering (by Tamura's formula), relaxations, force constants and T-matrix", "steps": ["The defect's spin and starting structure were taken from a separate search of ours in VASP, among several structures. By that search's energies in r²SCAN, set against HSE06's band edges, this is its stable charge for Fermi levels from 0 to 2.51 eV above the valence-band top, in a gap of 2.54 eV.", "It was relaxed in r²SCAN in supercells of 72 and 192 sites, and from r²SCAN's structure in HSE06 and in PBEsol in 72, each at that method's own lattice constants, in a uniform background charge. Since one k-point can distort a defect in the small supercell, r²SCAN relaxed it there with 3 symmetric ones, and the force that one alone then leaves was taken out of the other two methods' relaxations. Its distances and stretching constants are given for the large supercell in r²SCAN, and for the small one in the other two.", "In each of those, force constants were calculated for the guest and its first neighbours, and for any far-moved or spin-bearing atoms and their neighbours, by moves of ±0.02 Å, with symmetry used for equivalent atoms. In r²SCAN's small supercell that was done for the nearest 13 atoms, out to about the second neighbours, and every method takes the outer ones' part from there. HSE06 and PBEsol take the change from the small supercell to the large one from r²SCAN. Further out, to about 9 Å, the change in the force constants comes from the defect's strain and the pure crystal's third-order constants.", "Each phonon's rate of scattering is the T-matrix's, which holds to all orders for one defect in an endless crystal (after Mingo and others, 2010). It's averaged over the defect's orientations, multiplied by the concentration, and added to the phonon's other rates. A rate that is given for a frequency is a weighted mean over the phonons within about 12% of it, each scaled to it as the fourth power (or within about 20% and as the square, for the pure crystal's). So near a sharp resonance it can be far from the rate at that very frequency. Mass and bonds interfere, so their separate parts don't add up to the whole. A resonance here is a frequency at which one scattering channel's phase shift rises through an odd multiple of π/2, where that channel scatters as strongly as it can. It may be sharp or very broad, and is counted only if the shift goes on by at least 0.1π before it falls back. The shifts are found with the crystal's spectrum smoothed over about 0.2% of its highest frequency, so a resonance that needs a sharper feature of that spectrum, such as a flat band's edge, isn't counted. In 200 tests on coarser grids of frequencies and wavevectors, 96% gave the same result within 3%. In the others the lowest resonance moved by up to 60%, or was found on only one grid.", "The pure crystal was relaxed in each method, at 0 K and with no thermal expansion. HSE06's was relaxed in r²SCAN with the hybrid's change in the forces and stress added, as found in a supercell of 72 atoms.", "Its harmonic force constants come from moving each atom by ±0.02 Å, in r²SCAN in a supercell of 192 atoms. HSE06's and PBEsol's are those, plus the method's own difference from r²SCAN in 72 atoms. Each supercell has one k-point, away from Γ, and a cutoff of 420 eV. The dipoles' long-range part has VASP's Born charges in PBEsol, and the electronic permittivity in r²SCAN from our DFT code. It's multiplied by 1.09 in HSE06 and 0.88 in PBEsol, as fitted to their distant force constants.", "Its third- and fourth-order constants were fitted to the forces in small, randomly shaken supercells, in r²SCAN and in PBEsol. HSE06 has no fit of its own. It takes r²SCAN's, with the third order multiplied by 0.94, the ratio of the two methods' cubic forces in one shaken supercell.", "The conductivity is the lattice's alone, with three-phonon, four-phonon and natural isotope scattering, and is a mean over directions unless one is named. Relaxation times were summed over a mesh of 10,625 wavevectors, except in the three lowest branches, which our own script summed over 6,000 distinct ones that crowd towards Γ. There the three- and four-phonon rates are interpolated, with the three-phonon ones near Γ calculated on meshes two and four times as fine. For longer waves than were calculated, both are taken to fall as the square of the frequency. What the full solution of the Boltzmann equation adds to the relaxation times' result was taken from a mesh of 2,025 wavevectors, and the tunnelling between branches was added."], "known_error": "This method missed our pass mark against measurements at 300 K. For 11 impurities that give few free carriers, r²SCAN's added thermal resistivity is typically off by a factor of 1.6, either way, where the mark was 1.5. The worst three are off by 2.5 to 3, and the conductivity itself typically by 22%. Of 21 pairs of their samples that differ clearly, 15 are in the right order. A twelfth impurity gave no result. No oxide or interstitial is in that check. It's much worse for dopants that give free carriers. For five in Si, 3C-SiC and GaN, the measured added resistivity is typically four times r²SCAN's, and can be far more, probably because the carriers' own scattering is left out. So these values aren't those of a crystal with that many free carriers. The change in the force constants is cut off beyond the nearest atoms, in every method alike. Against r²SCAN's own forces for a frozen sound wave, on ten dopants, that put the bonds' part of the scattering off by about 10% in the middle of the acoustic band, and by a typical factor of 1.5 (2.7 at worst) at the lowest frequencies tested, either way. Against published calculations of 12 defects, r²SCAN's added resistivity is within 40% for nine. For three shallow dopants it's about two to four times smaller than theirs, which we haven't explained."}, "results": {"r²SCAN": {"mean_conductivity_at_300_K_without_free_carriers_W_per_m_K": {"pure": 45.6, "1e17 per cm³": 45.6, "1e18 per cm³": 45.4, "1e19 per cm³": 43.9, "1e20 per cm³": 34.3, "1e21 per cm³": 16.1}, "defects_per_cm3_that_lower_it_by": {"a tenth": 3e+19, "half": 4.1e+20}, "with_1e20_defects_per_cm3": {"fall_at_300_K_percent": 25, "added_thermal_resistivity_at_300_K_m_K_per_kW": 7.3, "conductivity_at_300_K_with_part_of_the_scattering_W_per_m_K": {"the change of the bonds alone, as if the guest had no mass": 34.6}, "other_conductivities_W_per_m_K": {"across c, at 300 K": {"pure": 44.1, "with_defects": 32.9}, "along c, at 300 K": {"pure": 48.6, "with_defects": 37.0}, "at 200 K": {"pure": 77.9, "with_defects": 51.9}, "at 400 K": {"pure": 31.5, "with_defects": 25.4}, "at 600 K": {"pure": 18.9, "with_defects": 16.4}, "with boundaries that limit free paths to 20 nm, at 300 K": {"pure": 11.0, "with_defects": 9.17}, "with boundaries that limit free paths to 100 nm, at 300 K": {"pure": 22.2, "with_defects": 16.8}, "with boundaries that limit free paths to 1000 nm, at 300 K": {"pure": 36.3, "with_defects": 26.6}}, "below_which_half_of_the_heat_is_carried_by_relaxation_times_at_300_K": {"frequency_THz": {"pure": 2.4}, "free_path_nm": {"pure": 98}}, "mean_scattering_rates_of_phonons_at_300_K_per_ns": {"1.5 THz": {"by_the_defects": 1.4, "by_their_bonds_alone": 1.4, "in_the_pure_crystal": 14}, "2 THz": {"by_the_defects": 5.8, "by_their_bonds_alone": 5.5, "in_the_pure_crystal": 22}, "3 THz": {"by_the_defects": 53, "by_their_bonds_alone": 51, "in_the_pure_crystal": 72}, "4 THz": {"by_the_defects": 64, "by_their_bonds_alone": 63, "in_the_pure_crystal": 120}}}, "lowest_resonance": "none up to 5.8 THz, below which over 90% of the pure crystal's heat is carried", "the_guest's_neighbours": [{"to": "3 O", "distance_Å": 1.92, "stretching_constant_eV_per_Å2": 2.2}, {"to": "3 Zn", "distance_Å": 2.4, "stretching_constant_eV_per_Å2": 2.8}, {"to": "3 Zn", "distance_Å": 2.47, "stretching_constant_eV_per_Å2": 2.3}, {"to": "3 O", "distance_Å": 2.57, "stretching_constant_eV_per_Å2": -0.9}], "principal_stiffnesses_against_moving_that_atom_alone_eV_per_Å2": {"Li": [4.2, 6.6, 6.6]}}, "HSE06": {"mean_conductivity_at_300_K_without_free_carriers_W_per_m_K": {"pure": 51.5, "1e17 per cm³": 51.5, "1e18 per cm³": 51.4, "1e19 per cm³": 49.8, "1e20 per cm³": 40.0, "1e21 per cm³": 19.9}, "defects_per_cm3_that_lower_it_by": {"a tenth": 3.4e+19, "half": 5e+20}, "with_1e20_defects_per_cm3": {"fall_at_300_K_percent": 22, "added_thermal_resistivity_at_300_K_m_K_per_kW": 5.6, "conductivity_at_300_K_with_part_of_the_scattering_W_per_m_K": {"the change of the bonds alone, as if the guest had no mass": 40.5}, "other_conductivities_W_per_m_K": {"across c, at 300 K": {"pure": 50.4, "with_defects": 38.9}, "along c, at 300 K": {"pure": 53.7, "with_defects": 42.2}, "at 200 K": {"pure": 88.8, "with_defects": 62.0}, "at 400 K": {"pure": 35.4, "with_defects": 29.2}, "at 600 K": {"pure": 21.1, "with_defects": 18.6}, "with boundaries that limit free paths to 20 nm, at 300 K": {"pure": 11.0, "with_defects": 9.25}, "with boundaries that limit free paths to 100 nm, at 300 K": {"pure": 22.6, "with_defects": 17.4}, "with boundaries that limit free paths to 1000 nm, at 300 K": {"pure": 39.1, "with_defects": 29.5}}, "below_which_half_of_the_heat_is_carried_by_relaxation_times_at_300_K": {"frequency_THz": {"pure": 2.3}, "free_path_nm": {"pure": 140}}, "mean_scattering_rates_of_phonons_at_300_K_per_ns": {"1.5 THz": {"by_the_defects": 1.0, "by_their_bonds_alone": 0.99, "in_the_pure_crystal": 11}, "2 THz": {"by_the_defects": 3.9, "by_their_bonds_alone": 3.8, "in_the_pure_crystal": 18}, "3 THz": {"by_the_defects": 47, "by_their_bonds_alone": 44, "in_the_pure_crystal": 66}, "4 THz": {"by_the_defects": 63, "by_their_bonds_alone": 60, "in_the_pure_crystal": 130}}}, "lowest_resonance": "none up to 5.7 THz, below which over 90% of the pure crystal's heat is carried", "the_guest's_neighbours": [{"to": "3 O", "distance_Å": 1.92, "stretching_constant_eV_per_Å2": 2.0}, {"to": "3 Zn", "distance_Å": 2.42, "stretching_constant_eV_per_Å2": 2.7}, {"to": "3 Zn", "distance_Å": 2.45, "stretching_constant_eV_per_Å2": 2.5}, {"to": "3 O", "distance_Å": 2.63, "stretching_constant_eV_per_Å2": -1.0}], "principal_stiffnesses_against_moving_that_atom_alone_eV_per_Å2": {"Li": [4.2, 6.5, 6.5]}}, "PBEsol": {"mean_conductivity_at_300_K_without_free_carriers_W_per_m_K": {"pure": 44.0, "1e17 per cm³": 43.9, "1e18 per cm³": 43.8, "1e19 per cm³": 42.4, "1e20 per cm³": 33.7, "1e21 per cm³": 16.4}, "defects_per_cm3_that_lower_it_by": {"a tenth": 3.3e+19, "half": 4.6e+20}, "with_1e20_defects_per_cm3": {"fall_at_300_K_percent": 23, "added_thermal_resistivity_at_300_K_m_K_per_kW": 6.9, "conductivity_at_300_K_with_part_of_the_scattering_W_per_m_K": {"the change of the bonds alone, as if the guest had no mass": 34.1}, "other_conductivities_W_per_m_K": {"across c, at 300 K": {"pure": 42.8, "with_defects": 32.6}, "along c, at 300 K": {"pure": 46.3, "with_defects": 36.0}, "at 200 K": {"pure": 75.2, "with_defects": 51.6}, "at 400 K": {"pure": 30.4, "with_defects": 24.9}, "at 600 K": {"pure": 17.9, "with_defects": 15.8}, "with boundaries that limit free paths to 20 nm, at 300 K": {"pure": 10.4, "with_defects": 8.65}, "with boundaries that limit free paths to 100 nm, at 300 K": {"pure": 20.8, "with_defects": 15.9}, "with boundaries that limit free paths to 1000 nm, at 300 K": {"pure": 34.5, "with_defects": 25.8}}, "below_which_half_of_the_heat_is_carried_by_relaxation_times_at_300_K": {"frequency_THz": {"pure": 2.2}, "free_path_nm": {"pure": 110}}, "mean_scattering_rates_of_phonons_at_300_K_per_ns": {"1.5 THz": {"by_the_defects": 1.3, "by_their_bonds_alone": 1.3, "in_the_pure_crystal": 13}, "2 THz": {"by_the_defects": 5.9, "by_their_bonds_alone": 5.6, "in_the_pure_crystal": 22}, "3 THz": {"by_the_defects": 51, "by_their_bonds_alone": 49, "in_the_pure_crystal": 77}, "4 THz": {"by_the_defects": 61, "by_their_bonds_alone": 60, "in_the_pure_crystal": 120}}}, "lowest_resonance": {"frequency_THz": 3.9}, "the_guest's_neighbours": [{"to": "3 O", "distance_Å": 1.92, "stretching_constant_eV_per_Å2": 2.1}, {"to": "3 Zn", "distance_Å": 2.4, "stretching_constant_eV_per_Å2": 2.8}, {"to": "3 Zn", "distance_Å": 2.46, "stretching_constant_eV_per_Å2": 2.3}, {"to": "3 O", "distance_Å": 2.59, "stretching_constant_eV_per_Å2": -0.8}], "principal_stiffnesses_against_moving_that_atom_alone_eV_per_Å2": {"Li": [4.1, 6.3, 6.4]}}}, "agreement": "At 300 K, 1e20 of these defects per cm³ lower the mean conductivity by 25% in r²SCAN, 22% in HSE06 and 23% in PBEsol. So the methods roughly agree on the added resistivity, whose largest value is 1.30 times the smallest. The lowest resonance is at 3.9 THz in PBEsol, but r²SCAN and HSE06 have none in the range that was searched.", "structure": {"host": {"cell_in_Å": {"r²SCAN": {"a": 3.241, "c": 5.22}, "HSE06": {"a": 3.255, "c": 5.244}, "PBEsol": {"a": 3.236, "c": 5.225}}, "sites_in_r²SCAN": [["Zn", "2b", 0.3333, 0.6667, -0.0003], ["O", "2b", 0.3333, 0.6667, 0.3793]], "starting_structure": "a measured one from the Crystallography Open Database"}, "the_guest's_place_in_r²SCAN_as_fractions_of_the_cell": [0.999, 0.0, 0.232], "nearby_atoms_in_r²SCAN_in_Å_from_the_guest_with_x_along_a_and_y_in_the_plane_of_a_and_b": [["Li", 0.0, 0.0, 0.0], ["O", -1.54, -0.89, 0.72], ["O", 1.54, -0.89, 0.72], ["O", 0.0, 1.78, 0.72], ["Zn", -1.74, -1.0, -1.32], ["Zn", 1.74, -1.0, -1.32], ["Zn", 0.0, 2.01, -1.32], ["Zn", 0.0, -1.97, 1.49], ["Zn", -1.71, 0.99, 1.49], ["Zn", 1.71, 0.99, 1.49], ["O", 0.0, -1.83, -1.8], ["O", -1.58, 0.92, -1.8], ["O", 1.59, 0.92, -1.8]]}, "notes": {"on all the methods": ["These values are for this defect alone, spread at random, with no clusters or precipitates. The higher concentrations may be far more than the crystal can dissolve.", "A charged defect comes with free carriers or with other defects that balance its charge, and their own scattering is left out, as is any heat that carriers conduct. For a shallow dopant, the free carriers can scatter more than the dopant does.", "The charge's pull on the ions is included only within the supercell. In 16 tests in r²SCAN, carrying it on to 11 Å by Coulomb's law typically raised the added resistivity by about 10% (from −4 to +21%), so it's probably a little low here, unless other charges screen that pull. The rates at the lowest frequencies typically rose by half, and at most nearly threefold, while some others fell. In 56 more tests it moved the lowest resonance by over 10% in about a tenth, and at most by a factor of two.", "Spin–orbit coupling is left out.", "In r²SCAN, the added resistivity at 1e20 per cm³ changes by 3.7% without the finest mesh of wavevectors, by relaxation times, and by 1.7% if the second neighbours' own force constants come from the strain alone.", "The pure crystal's own force constants and scattering rates were calculated once beforehand, in 715 core-hours, which the runs below leave out.", "VASP prints its BRMIX warning once in a charged cell's first, rough run, since that starts from neutral atoms' density. That one is harmless."]}, "run_times": ["r²SCAN relaxation in VASP, 4 runs (73 to 193 atoms): 475 to 3,589 s each on 32 vCPUs (AMD EPYC).", "r²SCAN relaxation in VASP (73 atoms): 200 s on 16 vCPUs (Intel Xeon).", "r²SCAN force constants in VASP, 2 runs (73 atoms): 616 to 2,837 s each on 16 vCPUs (AMD EPYC).", "the change in the force constants, and the supercell's stability, 8 runs: 1 to 3 s each on 4 vCPUs (AMD EPYC, Intel Xeon).", "r²SCAN force constants in VASP, 4 runs (193 atoms): 2,929 to 6,532 s each on 32 vCPUs (AMD EPYC).", "the T-matrix, and the Boltzmann equation in phono3py, 3 runs: 151 to 258 s each on 16 vCPUs (AMD EPYC).", "the scattering's phase shifts, for any resonances, 3 runs: 65 to 78 s each on 16 vCPUs (AMD EPYC, Intel Xeon).", "HSE06 relaxation in VASP (73 atoms): 762 s on 32 vCPUs (AMD EPYC).", "HSE06 force constants in VASP, 4 runs (73 atoms): 1,227 to 1,635 s each on 32 vCPUs (AMD EPYC, Intel Xeon).", "PBEsol relaxation in VASP (73 atoms): 168 s on 16 vCPUs (AMD EPYC).", "PBEsol force constants in VASP (73 atoms): 1,176 s on 16 vCPUs (Intel Xeon)."]}